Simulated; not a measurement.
{"formula": "Ac2InSbO7", "space_group": "Imma", "property": "relaxed structure and formation energy", "method": {"name": "r²SCAN", "program": "dft", "known_error": "On oxides and halides in our tests, it missed measured formation enthalpies by 0.07 eV per atom and volumes by 1% on average."}, "notes": ["A learned potential took the relaxation's first steps, and DFT finished it. No distortion of lower symmetry was looked for, except any that an order of spins or orbitals brings, so the crystal may be unstable against one.", "The values with spin–orbit coupling rest on a further run, with no atom moved. All the others leave it out.", "The hull is built from a list of measured and predicted phases of these elements, in the same method. Most of those were relaxed by a learned potential and then loosely by DFT, which in a few left the potential's cell as it was.", "A label such as Ac1 counts that element's sites, in the structure's order.", "Our list of phases has no other structure of this formula, so none was compared.", "Actinium has no stable isotope, so this crystal is radioactive.", "The gap in r²SCAN is typically 20 to 30% too narrow, by our tests."], "values": {"formation_energy_eV_per_atom": -2.686, "energy_above_hull_meV_per_atom": 0, "cohesive_energy_eV_per_atom": 5.58, "band_gap_eV": 2.56, "gap_is_direct": true, "least_direct_gap_eV": 2.56, "density_g_per_cm3": 8.08, "volume_Å3_per_atom": 14.99, "magnetic_order": "none", "formation_energy_with_spin_orbit_eV_per_atom": -2.679, "band_gap_with_spin_orbit_eV": 2.57, "least_direct_gap_with_spin_orbit_eV": 2.57, "dimensions_of_bonding": 3, "is_polar": false, "nearest_neighbours_Å": {"Sb–O": 2.0, "In–O": 2.16, "Ac–O": 2.36}, "neighbours": {"In": "6 O (2 at 2.16 and 4 at 2.24 Å) [InO₆ octahedron, angles 83 to 97°]", "Ac1": "8 O (2 at 2.39, 2 at 2.63 and 4 at 2.75 Å)", "Ac2": "8 O (2 at 2.36, 4 at 2.67 and 2 at 2.82 Å, the nearest two 180° apart)", "Sb": "6 O (4 at 2.00 and 2 at 2.07 Å) [SbO₆ octahedron, angles 85 to 95°]", "O1": "2 In at 2.16 Å (126° apart) and 2 Ac at 2.63 Å", "O2": "2 Sb at 2.07 Å (141° apart) and 2 Ac at 2.82 Å", "O3": "4 Ac (2 at 2.36 and 2 at 2.39 Å)", "O4": "1 Sb at 2.00 Å, 1 In at 2.24 Å (Sb–O–In 132°) and 2 Ac at 2.67 and 2.75 Å"}, "shortest_distances_of_other_pairs_Å": {"In–In": 3.85, "Ac–Ac": 3.85, "Ac–Sb": 3.85, "In–Ac": 3.88, "In–Sb": 3.88, "Sb–Sb": 3.9}, "lowest_mixture_of_other_formulas": [{"formula": "AcSbO4", "space_group": "P2_1/c", "share_of_atoms": 0.545, "formation_energy_eV_per_atom": -2.596, "structure_is_by_analogy": true}, {"formula": "AcInO3", "space_group": "Pnma", "share_of_atoms": 0.455, "formation_energy_eV_per_atom": -2.79, "structure_is_by_analogy": true}], "energy_above_that_mixture_meV_per_atom": -1}, "structure": {"cell": {"a": 7.692, "b": 7.804, "c": 10.987}, "sites": [["In", "4c", 0.25, 0.25, 0.25], ["Ac", "4a", 0, 0, 0], ["Ac", "4d", 0.25, 0.25, 0.75], ["Sb", "4b", 0, 0, 0.5], ["O", "4e", 0, 0.25, 0.1607], ["O", "4e", 0, 0.25, 0.5622], ["O", "4e", 0, 0.25, 0.8741], ["O", "16j", 0.1896, 0.0346, 0.3783]], "relaxed_in": "r²SCAN", "before_relaxation": {"source": "a guess, made by putting other elements into another crystal's structure, and relaxing or resizing it with learned potentials", "space_group": "Imma", "cell": {"a": 7.664, "b": 7.821, "c": 10.941}, "sites": [["In", "4c", 0.25, 0.25, 0.25], ["Ac", "4a", 0, 0, 0], ["Ac", "4d", 0.25, 0.25, 0.75], ["Sb", "4b", 0, 0, 0.5], ["O", "4e", 0, 0.25, 0.1602], ["O", "4e", 0, 0.25, 0.5632], ["O", "4e", 0, 0.25, 0.8739], ["O", "16j", 0.1914, 0.0333, 0.3768]]}}, "notes_on_the_results": {"notes": ["Through its 6 O, In shares edges with 6 Ac, and corners with 2 In (In–O–In 126°) and 4 Sb. Through its 8 O, Ac1 shares edges with 4 In, 6 Ac and 2 Sb. Through its 8 O, Ac2 shares edges with 2 In, 6 Ac and 4 Sb. Through its 6 O, Sb shares edges with 6 Ac, and corners with 4 In and 2 Sb (Sb–O–Sb 141°).", "The formation energy is relative to tetragonal In, fcc Ac, rhombohedral Sb and O₂ molecules.", "The relaxed crystal is itself among the listed phases, one built by analogy with a form of Gd₂InSbO₇.", "No moments survive from a start with parallel spins.", "The band gap is direct, at Γ."]}, "run_times": {"relaxation_and_ground_state": ["The learned potential PET-MAD, first guess at the structure, which DFT may not use (22 atoms): 13 s on 4 vCPUs (AMD EPYC).", "r²SCAN single point, 3 runs (22 atoms): from 34 s (3×3×3 k-mesh) to 83 s (3×3×3 k-mesh, spin-polarised) on 4 vCPUs (Intel Xeon), summing to 3.2 min.", "r²SCAN relaxation (22 atoms, 3×3×3 k-mesh, 6 steps): 1.8 min on 4 vCPUs (Intel Xeon).", "r²SCAN single point with band energies (22 atoms, 3×3×3 k-mesh, bands at 57 k-points): 23 s on 16 vCPUs (Intel Xeon).", "r²SCAN single point with band energies (22 atoms, 3×3×3 k-mesh, bands at 4 k-points): 33 s on 4 vCPUs (Intel Xeon).", "r²SCAN+SOC single point with band energies (22 atoms, 3×3×3 k-mesh, bands at 9 k-points): 2.0 min on 16 vCPUs (Intel Xeon).", "Together these used 61 vCPU-minutes."]}}